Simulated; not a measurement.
{"formula": "CuTaO3F", "space_group": "P-1", "property": "Bader charges", "method": {"name": "r²SCAN+U (U = 3 eV on Cu), with Bader's analysis of the density", "program": "our DFT code", "known_error": "In our tests on over 100 crystals, our DFT code's and VASP's mean charges of an element differed by 0.01 e in the median, and by about 0.3 e at most, in perchlorates, where our DFT code's match a calculation with all the electrons."}, "notes": ["Sites are numbered by element in the order of the structure's list, and are given only where an element's atoms differ by 0.05 e or more.", "A Bader charge is not an oxidation state: in a salt it's usually smaller, and in an alloy it also counts how the atoms share the space.", "Our own script averages the atoms' charges, and gives any maximum of the density on a bond between two like atoms of a non-metal or metalloid to those atoms.", "The values leave out spin–orbit coupling.", "The remaining notes are on the crystal's structure and ground state.", "In our tests on ten oxides and oxychlorides of divalent Cu, the gap in r²SCAN with a U missed measured ones by 0.4 eV on average, and was from 1.0 too narrow to 0.4 too wide.", "r²SCAN+U can choose the wrong magnetic order, or give one to a crystal that really has none."], "structure": {"cell": {"a": 3.783, "b": 6.595, "c": 6.593, "alpha": 67.03, "beta": 86.93, "gamma": 81.8}, "sites": [["Cu", "2i", 0.2134, 0.3567, 0.1915], ["Ta", "2i", 0.2361, 0.1615, 0.781], ["O", "2i", 0.1802, 0.3946, 0.8878], ["O", "2i", 0.2238, 0.3073, 0.4896], ["O", "2i", 0.2515, 0.9185, 0.1439], ["F", "2i", 0.3284, 0.8511, 0.7598]], "relaxed_in": "r²SCAN+U (U = 3 eV on Cu)", "starting_structure": "a calculated one from the Open Quantum Materials Database"}, "values": {"mean_charges_e": {"Cu": 1.33, "Ta": 3.01, "O": -1.19, "F": -0.76}, "charges_of_unlike_sites_e": {"O1": -1.18, "O2": -1.1, "O3": -1.29}, "mean_basin_volumes_Å3": {"Cu": 10.3, "Ta": 9.5, "O": 14.0, "F": 13.0}}, "ground_state": {"method": "r²SCAN+U", "program": "our DFT code", "energy_above_hull_meV_per_atom": 36, "magnetic_order": "antiferromagnetic"}, "run_times": {"this_property": ["Our DFT code, r²SCAN+U single point with Bader charges (24 atoms, 150 k-points, spin-polarised): 48 s on 16 vCPUs (AMD EPYC)."]}}